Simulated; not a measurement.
{"formula": "V5Mo7", "space_group": "C2/m", "property": "orbital make-up of the electronic states", "method": {"name": "r²SCAN, with Löwdin's projections of the states", "program": "our DFT code", "known_error": "In our tests on 61 crystals, our DFT code and VASP agreed within 0.05 eV on a centre and 1 point on a share nine times in ten, but another choice of orbitals often changes a share by 10 to 60% of itself, and typically moves a centre by 0.1 eV, or by 0.3 for an early metal's d and 0.7 for a metal's p."}, "notes": ["Our DFT code projects the states on free atoms' orbitals, made orthogonal by Löwdin's method, and our own script averages over energy, so counts and shares are approximate.", "A shell's centre is the mean energy of the middle 80% of its filled states, over all its element's atoms, and its marks are the means around their 10% and 90% points. Its count includes its share of the bonds, so a formally empty shell has one too.", "Energies are from the Fermi level, and states are counted down to −17 eV. A shell may have gaps between its marks, so its centre is a mean and needn't be a level. Weight in a distant band can pull a mark far out, and the centre too.", "Densities of states are of both spins, and are converged to about 5%, except beside narrow peaks and in dips. Those at the Fermi level are averaged over about 0.1 eV, so beside a steep edge they take in its tail.", "The rest of the states lies in shells that aren't named, such as most elements' outer s, or in no orbital, as between the atoms. Most metals' empty p shells aren't projected on, so their neighbours' counts and shares take in part of that weight."], "structure": {"cell": {"a": 12.985, "b": 3.077, "c": 8.747, "beta": 90.04}, "sites": [["V", "2a", 0, 0, 0], ["V", "4i", 0.1666, 0, 0.7477], ["V", "4i", 0.3317, 0, 0.5], ["Mo", "2c", 0, 0, 0.5], ["Mo", "4i", 0.1684, 0, 0.2526], ["Mo", "4i", 0.334, 0, 0.0001], ["Mo", "4i", 0.4982, 0, 0.2504]], "relaxed_in": "r²SCAN", "starting_structure": "a calculated one from the Alexandria database"}, "values": {"filled_shells": {"V 3d": {"electrons_per_atom": 3.9, "centre_eV": -1.59, "lower_mark_eV": -3.5, "upper_mark_eV": -0.4}, "Mo 4d": {"electrons_per_atom": 5.3, "centre_eV": -2.44, "lower_mark_eV": -4.2, "upper_mark_eV": -0.8}}, "states_at_the_fermi_level_per_eV_per_atom": 0.57, "mean_states_per_eV_per_atom_in_ranges_from_the_fermi_level": {"−1.5 to 0 eV": 1.25, "−0.3 to 0 eV": 0.72, "0 to 0.3 eV": 0.52, "0 to 1.5 eV": 0.67}, "shares_at_the_fermi_level_percent": {"V 3d": 46, "Mo 4d": 35, "the rest": 19}, "states_at_the_fermi_level_per_eV_per_atom_of_its_element": {"V 3d": 0.62, "Mo 4d": 0.35}}, "ground_state": {"method": "r²SCAN", "program": "our DFT code", "energy_above_hull_meV_per_atom": 17, "magnetic_order": "none"}, "notes_on_the_results": {"notes": ["Within 1.5 eV of the Fermi level the density of states, per eV and atom and averaged over about 0.1 eV, is highest (1.56) at −1.05 eV. It stays above half of that from −2.73 to −0.23 eV, which reaches beyond those 1.5 eV. Within 1.5 eV of the Fermi level it is lowest (0.49) at +0.30 eV."]}, "run_times": {"this_property": ["Our DFT code, r²SCAN single point with density of states (12 atoms, 576 k-points, 3,872-point k-mesh for the density of states): 94 s on 16 vCPUs (AMD EPYC)."]}}